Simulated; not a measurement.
{"formula": "Ta2NbIr", "space_group": "P4_2/mmc", "property": "Mössbauer parameters", "of": {"nucleus": "193Ir"}, "method": {"name": "r²SCAN", "program": "dft", "known_error": "These runs use's own PAW data, which differ from the ground state's."}, "notes": ["Spin–orbit coupling is left out, which can move the gradients at and beside Ta and Ir. In our tests it moved some heavy elements' by next to nothing, and Bi's in Bi₂Se₃ by over half."], "structure": {"cell": {"a": 5.16, "c": 5.11}, "sites": [["Ta", "4j", 0.2494, 0, 0], ["Nb", "2f", 0.5, 0.5, 0.25], ["Ir", "2c", 0, 0.5, 0]], "relaxed_in": "r²SCAN", "starting_structure": "a calculated one from the Open Quantum Materials Database"}, "values": {"sites": {"Ir": {"isomer_shift_mm_per_s": 1.48, "quadrupole_splitting_mm_per_s": 0.68, "Vzz_1e21_V_per_m2": 4.07, "asymmetry": 0.73, "Vzz_axis": "at right angles to c"}}}, "ground_state": {"method": "r²SCAN", "program": "dft", "energy_above_hull_meV_per_atom": 0, "magnetic_order": "none"}, "notes_on_the_results": {"notes": ["The parameters are for atoms at rest. Velocities are for the γ ray of 73 keV. The splitting has the sign of eQVzz, for the ground level's tabulated quadrupole moment Q of +751 mb (Stone, IAEA, INDC(NDS)-0833, 2021).", "By Löwdin's projections in the DFT code, Ir's d orbitals hold 7.79 electrons, and dxy + dx²−y² − (dxz + dyz)/2 − dz² is 0.00, with z along the axis of Vzz. These counts move charge from anions to cations, so they compare only between sites with like neighbours, and to about 0.03 electron. A positive imbalance makes Vzz more positive, but uneven p orbitals, which aren't counted, often outweigh it.", "The isomer shift is against Ir metal, from the density at the nucleus by a straight line that is fitted to the measured shifts of 7 sites. So few sites make the known error itself unsure, and five of them are complex ions, which we calculated in salts of our own choice."]}, "run_times": {"this_property": ["r²SCAN single point with electric field gradients (8 atoms, 2,816 k-points): 82 s on 4 vCPUs (Intel Xeon).", "r²SCAN single point with electric field gradients on a coarser k-mesh as a check (8 atoms, 1,372 k-points): 64 s on 4 vCPUs (Intel Xeon).", "r²SCAN single point (8 atoms, 640 k-points): 20 s on 4 vCPUs (AMD EPYC).", "Together these used 11 vCPU-minutes."]}}